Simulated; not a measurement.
{"formula": "SnP2S6", "space_group": "R3", "property": "relaxed structure and ground state", "method": {"name": "AM05", "program": "VASP 6.6.1", "in_general": "The crystal is relaxed with density functional theory in VASP, a plane-wave PAW code, using AM05, a GGA functional, with spin. DFT starts from a learned potential's guess (PET-MAD or PET-OMat) where that lies near the starting structure, and from the starting structure too where the guess goes far. A few collinear magnetic orders are tried wherever a moment survives, and the relaxation keeps the starting symmetry unless such an order lowers it. All this is at 0 K, for perfectly ordered crystals, without zero-point energy, spin–orbit coupling, a Hubbard U or long-range dispersion forces. VASP gives the energies, forces and stresses, and our own optimiser moves the atoms and the cell, with the stress corrected for the finite cutoff."}, "caution": "Some of these results are doubtful; see the notes after them.", "structure": {"cell": {"a": 6.072, "c": 32.158}, "sites": [["Sn", "3a", 0, 0, 0], ["P", "3a", 0, 0, 0.2988], ["P", "3a", 0, 0, 0.3678], ["S", "9b", 0.021, 0.3364, 0.0519], ["S", "9b", 0.021, 0.6846, 0.9481]], "relaxed_in": "AM05", "starting_structure": "a calculated one from the Materials Project", "before_relaxation": {"space_group": "R3", "cell": {"a": 6.059, "c": 20.255}, "sites": [["Sn", "3a", 0, 0, 0], ["P", "3a", 0, 0, 0.2782], ["P", "3a", 0, 0, 0.3877], ["S", "9b", 0.0183, 0.3397, 0.0816], ["S", "9b", 0.0191, 0.6808, 0.9179]]}}, "values": {"volume_Å3_per_atom": 38.03, "density_g_per_cm3": 1.81, "band_gap_eV": 1.46, "least_direct_gap_eV": 1.51, "magnetic_order": "none"}, "notes_on_the_results": {"notes": ["Relaxed SnP₂S₆: space group R3, 9 atoms in the primitive cell, 38.03 Å³ per atom, 1.81 g/cm³", "Neighbours: Sn has 6 S at 2.59 Å [SnS₆ octahedron, angles 83 to 100°]. P1 has 3 S at 2.03 Å and 1 P at 2.22 Å. P2 has 3 S at 2.03 Å and 1 P at 2.22 Å. S1 has 1 P at 2.03 Å and 1 Sn at 2.59 Å (P–S–Sn 105°). S2 has 1 P at 2.03 Å and 1 Sn at 2.59 Å (P–S–Sn 105°).", "The strongest bonds, judged by their lengths, form layers, and the shortest contact between those is S–S at 7.64 Å.", "DFT ends in this structure from a learned potential's guess, which lay near the starting structure.", "Elemental S couldn't be calculated in AM05, so there is no formation energy.", "Magnetism: no moments survive from a start with parallel spins.", "Band gap (AM05): 1.46 eV, indirect, from a point near k = (0.33, 0.33, 0.09) to Γ. The least direct gap is 1.51 eV, at a point near k = (0.33, 0.33, 0.09). Here k is in the reciprocal axes of the conventional cell."], "on_the_method": {"caveats": ["Its layers, chains or molecules are all but unbound in this functional, so its volume probably depends on where the relaxation stopped."]}}, "run_times": {"this_calculation": ["VASP, AM05 single point (9 atoms, 25 k-points, spin-polarised, light settings): 25 s on 16 vCPUs (AMD EPYC).", "The learned potential PET-OMat, finite-difference Hessian to precondition DFT's relaxation, 4 runs (9 atoms): 7 to 11 s each on 4 vCPUs, summing to 33 s.", "VASP, AM05 relaxation, 4 runs (9 atoms): from 6.1 min (25 k-points, 10 steps) to 28 min (64 k-points, 4 steps) on 16 vCPUs (AMD EPYC), summing to 66 min.", "VASP, AM05 single point with band energies (9 atoms, 32 k-points, bands at 174 k-points): 3.4 min on 16 vCPUs (Intel Xeon).", "Together these used 19 vCPU-hours."]}}